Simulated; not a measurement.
{"material": "K(110) on TiC(001) (rock salt structure)", "family": "metal films on conducting carbides and nitrides", "design": {"metal": "K(110)", "substrate": "TiC(001)"}, "interface": "K(110) on TiC(001) (rock salt structure)", "metal_structure": "bcc", "model": "A clean film on a clean face, at 0 K. It is strained to a common cell with at least six of its atoms to a layer, and never to a smaller one or a multiple of that, even where the two lattices match, so it usually meets the face at many different sites. The work of adhesion is the work to part them, or twice the metal's surface energy if that is less. The contact angle follows from it by the Young–Dupré equation.", "method": "r²SCAN+rVV10 with PAW at 450 eV, in the DFT code. The learned potential PET-MAD searched for the face's reconstruction and the film's placing, and DFT relaxed the lowest that it found, with the ceramic's lower half held and the film's outer layers rigid. There is no dipole correction. Each material's crystal and surface energy, and an insulator's band edges, were calculated once beforehand, and aren't among this design's timed runs.", "check_against_measurements": {"summary": "The work of adhesion was compared with published wetting, mostly read at second hand (Samsonov 1980, Xiao 1996, Nicholas 1998, Frage 2002, and others). Nearly all is of liquid drops, whose works were divided by 0.78, the median ratio of the liquids' measured tensions to the calculated surface energies. Only six pairs on these crystals were scored, too few for a verdict. Changes between Ag, Cu, Co and Ni on TiN were 0.89 J/m² off, against 1.68 for predicting none. The one change of substrate was 2.7 J/m² off, against a single doubtful angle for Co on ZrN, so the least change is supported only for a change of metal. On TiN and TiC, Ag, Cu, Co and Sn came out 0.5 to 1.2 J/m² too high. Pairs that reacted in the laboratory or were disputed were left out, though some are allowed here, such as Co on TiC. The angle was not scored, and the height is unchecked. Those six are all on the rock salt structure. Two that were found later, Cu on Mo₂C and Ag on Ti₂SnC, were missed by 0.1 and 0.2 J/m². The second was calculated to wet fully, so its value is just twice silver's surface energy. The other structures are unchecked, as are films of Sb, Bi and compounds.", "properties": {"work of adhesion": {"bar": "missed, with an error in a change of 1.30 J/m² where at most 0.45 was allowed, on 4 independent changes where 8 were needed", "least_change_taken_as_resolved": "1.5 J/m²"}}}, "known_limit": "The work to part is the strained film's, while the metal's surface energy is the unstrained one. The contact angle, the cap on the work of adhesion and any interface energy therefore mix the two, and may be biased where the strain changes the film's area by over 5%, as it does in this cell. The size of that bias wasn't calculated.", "caution": "Some of these results are doubtful; see the notes after them.", "work_of_adhesion_J_per_m2": 0.26, "work_to_part_J_per_m2": 0.85, "work_to_part_before_sides_relax_J_per_m2": 0.91, "work_to_part_by_PET_MAD_J_per_m2": 0.64, "given_back_as_sides_relax_J_per_m2": {"film": 0.01, "ceramic": 0.06}, "contact_angle_degrees": 0, "metal_surface_energy_J_per_m2": 0.13, "ceramic_surface_energy_mean_of_both_faces_J_per_m2": 2.1, "first_layer_above_highest_ceramic_atom_angstrom": 2.81, "first_layer_to_nearest_ceramic_atom": {"K–C": {"least_angstrom": 2.89, "mean_angstrom": 3.05, "film_atoms": 6, "film_atoms_near_the_least": 6, "near_means_within_angstrom": 0.35}, "K–Ti": {"least_angstrom": 3.13, "mean_angstrom": 3.28, "film_atoms": 6, "film_atoms_near_the_least": 5, "near_means_within_angstrom": 0.35}}, "in_the_top_angstrom_of_a_cell_of_the_bare_face": "1 C and 1 Ti", "area_angstrom2": 112.0, "film_principal_strains": [-0.0018, -0.0589], "angle_as_laid_between_film_shortest_in_plane_bond_and_face_shortest_repeat_degrees": 0.0, "k_mesh": [3, 2, 1], "structure_relaxed_by_PET_MAD": {"cell_angstrom": [[9.166, 0.0, 0.0], [0.0, 12.221, 0.0], [0.0, 0.0, 31.867]], "elements": ["C", "C", "C", "C", "C", "C", "C", "C", "C", "C", "C", "C", "Ti", "Ti", "Ti", "Ti", "Ti", "Ti", "Ti", "Ti", "Ti", "Ti", "Ti", "Ti", "C", "C", "C", "C", "C", "C", "C", "C", "C", "C", "C", "C", "Ti", "Ti", "Ti", "Ti", "Ti", "Ti", "Ti", "Ti", "Ti", "Ti", "Ti", "Ti", "C", "C", "C", "C", "C", "C", "C", "C", "C", "C", "C", "C", "Ti", "Ti", "Ti", "Ti", "Ti", "Ti", "Ti", "Ti", "Ti", "Ti", "Ti", "Ti", "C", "C", "C", "C", "C", "C", "C", "C", "C", "C", "C", "C", "Ti", "Ti", "Ti", "Ti", "Ti", "Ti", "Ti", "Ti", "Ti", "Ti", "Ti", "Ti", "K", "K", "K", "K", "K", "K", "K", "K", "K", "K", "K", "K", "K", "K", "K", "K", "K", "K", "K", "K", "K", "K", "K", "K"], "positions_angstrom": [[1.528, 1.527, 5.5], [1.528, 4.582, 5.5], [1.528, 7.637, 5.5], [1.528, 10.692, 5.5], [4.583, 1.527, 5.5], [4.583, 4.582, 5.5], [4.583, 7.637, 5.5], [4.583, 10.692, 5.5], [7.639, 1.527, 5.5], [7.639, 4.582, 5.5], [7.639, 7.637, 5.5], [7.639, 10.692, 5.5], [0.0, 12.221, 5.599], [0.0, 3.055, 5.599], [0.0, 6.11, 5.599], [0.0, 9.166, 5.599], [3.056, 12.221, 5.599], [3.056, 3.055, 5.599], [3.056, 6.11, 5.599], [3.056, 9.166, 5.599], [6.111, 12.221, 5.599], [6.111, 3.055, 5.599], [6.111, 6.11, 5.599], [6.111, 9.166, 5.599], [0.0, 0.0, 7.687], [0.0, 3.055, 7.687], [0.0, 6.111, 7.687], [0.0, 9.166, 7.687], [3.055, 0.0, 7.687], [3.055, 3.055, 7.687], [3.055, 6.111, 7.687], [3.055, 9.166, 7.687], [6.111, 0.0, 7.687], [6.111, 3.055, 7.687], [6.111, 6.111, 7.687], [6.111, 9.166, 7.687], [1.528, 1.528, 7.687], [1.528, 4.583, 7.687], [1.528, 7.638, 7.687], [1.528, 10.694, 7.687], [4.583, 1.528, 7.687], [4.583, 4.583, 7.687], [4.583, 7.638, 7.687], [4.583, 10.694, 7.687], [7.638, 1.528, 7.687], [7.638, 4.583, 7.687], [7.638, 7.638, 7.687], [7.638, 10.694, 7.687], [1.529, 1.527, 9.833], [1.529, 4.581, 9.849], [1.53, 7.635, 9.853], [1.53, 10.687, 9.842], [4.585, 1.522, 9.845], [4.584, 4.581, 9.847], [4.584, 7.636, 9.854], [4.585, 10.691, 9.851], [7.639, 1.528, 9.83], [7.639, 4.581, 9.851], [7.64, 7.634, 9.853], [7.64, 10.688, 9.838], [0.003, -0.002, 9.814], [0.001, 3.065, 9.82], [0.001, 6.111, 9.826], [0.003, 9.158, 9.827], [3.062, -0.004, 9.825], [3.058, 3.054, 9.825], [3.056, 6.114, 9.834], [3.06, 9.166, 9.829], [6.107, -0.002, 9.823], [6.111, 3.057, 9.825], [6.114, 6.113, 9.832], [6.11, 9.165, 9.831], [9.166, 0.005, 12.032], [9.167, 3.058, 12.096], [9.169, 6.111, 12.07], [9.166, 9.169, 12.099], [3.05, 0.001, 12.075], [3.055, 3.048, 12.061], [3.062, 6.112, 12.091], [3.055, 9.176, 12.075], [6.119, 0.006, 12.072], [6.112, 3.05, 12.066], [6.105, 6.111, 12.089], [6.117, 9.176, 12.07], [1.518, 1.516, 11.859], [1.538, 4.574, 11.902], [1.533, 7.636, 11.911], [1.52, 10.703, 11.882], [4.587, 1.518, 11.904], [4.584, 4.564, 11.885], [4.587, 7.649, 11.911], [4.591, 10.701, 11.914], [7.652, 1.518, 11.855], [7.635, 4.575, 11.91], [7.641, 7.635, 11.912], [7.651, 10.706, 11.871], [11.486, 14.218, 14.856], [16.071, 14.202, 14.838], [13.899, 17.999, 14.909], [11.699, 21.942, 14.924], [9.294, 18.107, 14.914], [16.2, 21.996, 14.928], [9.123, 12.271, 18.547], [13.726, 12.296, 18.551], [11.82, 16.34, 18.822], [9.962, 20.313, 18.827], [16.391, 16.331, 18.81], [14.534, 20.354, 18.831], [10.548, 14.046, 22.618], [15.131, 14.046, 22.618], [13.603, 18.12, 22.618], [12.076, 22.193, 22.618], [9.02, 18.12, 22.618], [16.659, 22.193, 22.618], [9.02, 12.009, 26.367], [13.604, 12.009, 26.367], [12.076, 16.083, 26.367], [10.548, 20.156, 26.367], [16.659, 16.083, 26.367], [15.131, 20.156, 26.367]]}, "structure_relaxed_by_DFT": {"cell_angstrom": [[9.166, 0.0, 0.0], [0.0, 12.221, 0.0], [0.0, 0.0, 31.867]], "elements": ["C", "C", "C", "C", "C", "C", "C", "C", "C", "C", "C", "C", "Ti", "Ti", "Ti", "Ti", "Ti", "Ti", "Ti", "Ti", "Ti", "Ti", "Ti", "Ti", "C", "C", "C", "C", "C", "C", "C", "C", "C", "C", "C", "C", "Ti", "Ti", "Ti", "Ti", "Ti", "Ti", "Ti", "Ti", "Ti", "Ti", "Ti", "Ti", "C", "C", "C", "C", "C", "C", "C", "C", "C", "C", "C", "C", "Ti", "Ti", "Ti", "Ti", "Ti", "Ti", "Ti", "Ti", "Ti", "Ti", "Ti", "Ti", "C", "C", "C", "C", "C", "C", "C", "C", "C", "C", "C", "C", "Ti", "Ti", "Ti", "Ti", "Ti", "Ti", "Ti", "Ti", "Ti", "Ti", "Ti", "Ti", "K", "K", "K", "K", "K", "K", "K", "K", "K", "K", "K", "K", "K", "K", "K", "K", "K", "K", "K", "K", "K", "K", "K", "K"], "positions_angstrom": [[1.528, 1.527, 5.5], [1.528, 4.582, 5.5], [1.528, 7.637, 5.5], [1.528, 10.692, 5.5], [4.583, 1.527, 5.5], [4.583, 4.582, 5.5], [4.583, 7.637, 5.5], [4.583, 10.692, 5.5], [7.639, 1.527, 5.5], [7.639, 4.582, 5.5], [7.639, 7.637, 5.5], [7.639, 10.692, 5.5], [0.0, 12.221, 5.599], [0.0, 3.055, 5.599], [0.0, 6.11, 5.599], [0.0, 9.166, 5.599], [3.056, 12.221, 5.599], [3.056, 3.055, 5.599], [3.056, 6.11, 5.599], [3.056, 9.166, 5.599], [6.111, 12.221, 5.599], [6.111, 3.055, 5.599], [6.111, 6.11, 5.599], [6.111, 9.166, 5.599], [0.0, 0.0, 7.687], [0.0, 3.055, 7.687], [0.0, 6.111, 7.687], [0.0, 9.166, 7.687], [3.055, 0.0, 7.687], [3.055, 3.055, 7.687], [3.055, 6.111, 7.687], [3.055, 9.166, 7.687], [6.111, 0.0, 7.687], [6.111, 3.055, 7.687], [6.111, 6.111, 7.687], [6.111, 9.166, 7.687], [1.528, 1.528, 7.687], [1.528, 4.583, 7.687], [1.528, 7.638, 7.687], [1.528, 10.694, 7.687], [4.583, 1.528, 7.687], [4.583, 4.583, 7.687], [4.583, 7.638, 7.687], [4.583, 10.694, 7.687], [7.638, 1.528, 7.687], [7.638, 4.583, 7.687], [7.638, 7.638, 7.687], [7.638, 10.694, 7.687], [1.528, 1.528, 9.837], [1.529, 4.583, 9.855], [1.529, 7.638, 9.859], [1.529, 10.692, 9.846], [4.583, 1.525, 9.852], [4.583, 4.582, 9.85], [4.584, 7.639, 9.858], [4.584, 10.695, 9.856], [7.639, 1.529, 9.835], [7.638, 4.583, 9.856], [7.638, 7.637, 9.858], [7.638, 10.692, 9.841], [0.001, -0.002, 9.802], [0.0, 3.062, 9.806], [0.001, 6.111, 9.823], [0.001, 9.162, 9.812], [3.06, -0.002, 9.811], [3.056, 3.055, 9.813], [3.056, 6.112, 9.817], [3.056, 9.167, 9.82], [6.106, -0.0, 9.81], [6.111, 3.056, 9.812], [6.111, 6.112, 9.818], [6.111, 9.166, 9.818], [9.164, 0.004, 12.037], [9.167, 3.053, 12.089], [9.167, 6.108, 12.071], [9.164, 9.17, 12.094], [3.047, 0.002, 12.084], [3.054, 3.047, 12.07], [3.061, 6.108, 12.095], [3.056, 9.174, 12.076], [6.122, 0.005, 12.077], [6.112, 3.048, 12.074], [6.106, 6.108, 12.09], [6.114, 9.174, 12.079], [1.518, 1.521, 11.869], [1.533, 4.576, 11.912], [1.532, 7.64, 11.921], [1.52, 10.704, 11.893], [4.584, 1.523, 11.91], [4.583, 4.568, 11.895], [4.585, 7.649, 11.913], [4.588, 10.702, 11.921], [7.649, 1.522, 11.866], [7.635, 4.578, 11.917], [7.638, 7.638, 11.919], [7.646, 10.706, 11.879], [11.485, 14.189, 14.869], [16.026, 14.159, 14.863], [13.86, 18.065, 14.907], [11.724, 22.004, 14.944], [9.277, 18.104, 14.952], [16.25, 22.041, 14.921], [9.081, 12.261, 18.676], [13.668, 12.264, 18.686], [11.828, 16.32, 18.856], [10.023, 20.335, 18.87], [16.397, 16.327, 18.83], [14.602, 20.341, 18.848], [10.544, 14.05, 22.619], [15.127, 14.05, 22.619], [13.599, 18.123, 22.619], [12.072, 22.197, 22.619], [9.016, 18.123, 22.619], [16.654, 22.197, 22.619], [9.016, 12.013, 26.368], [13.599, 12.013, 26.368], [12.072, 16.086, 26.368], [10.544, 20.16, 26.368], [16.654, 16.086, 26.368], [15.127, 20.16, 26.368]]}, "work_of_adhesion_is_capped": "The calculated work to part is larger than the metal's own work of cohesion, so the work of adhesion is the latter. The work to part is the interface's, and a margin of under about 0.1 J/m² doesn't settle which would break first.", "notes_on_the_results": {"warnings": ["The first layer's atoms have moved sideways against one another by 0.5 Å in rms, so that layer has turned or rearranged under the rest of the film, and the results are for that structure. In PET-MAD this placing takes 0.64 J/m² to part, against a median of 0.63 for all 16."]}, "run_times": ["search of a film's placings with PET-MAD (120 atoms): 62 s on 16 vCPUs (AMD EPYC).", "r²SCAN+rVV10 relaxation of a slab, 5 runs (24 to 120 atoms): 17 to 264 s each on 16 vCPUs (AMD EPYC, Intel Xeon)."]}